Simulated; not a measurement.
{"formula": "C17H12N6O3S2", "space_group": "C2/c", "property": "electric field gradients and quadrupole couplings", "method": {"name": "r²SCAN+rVV10", "program": "dft", "known_error": "In our tests on 74 crystals, 83 quadrupole couplings of various elements lay typically 10% from the measured ones, and within 25% four times in five, though small ones can be far off."}, "notes": ["The gradients are for atoms at rest. Vzz is the tensor's principal value of largest size. A coupling is the size of eQVzz/h, for the isotope's tabulated quadrupole moment Q (Stone, IAEA, INDC(NDS)-0833, 2021). A site's number counts its element's sites in the structure's order.", "Our tests had no ²H, and no ¹⁴N in a molecule. Where water or a CH₃, NH₃ or NH₄ group turns, a measured coupling is an average, and can be far smaller.", "The remaining notes are on the crystal's structure and ground state.", "In a crystal of molecules, the gap in r²SCAN+rVV10 was typically 35 to 45% narrower than by G₀W₀ in our tests."], "caution": "Some of these results are doubtful; see the notes after them.", "values": {"sites": {"C1": {"Vzz_1e21_V_per_m2": 4.92, "asymmetry": 0.04}, "C2": {"Vzz_1e21_V_per_m2": 3.28, "asymmetry": 0.06}, "C3": {"Vzz_1e21_V_per_m2": 3.42, "asymmetry": 0.68}, "C4": {"Vzz_1e21_V_per_m2": 3.65, "asymmetry": 0.09}, "C5": {"Vzz_1e21_V_per_m2": 3.04, "asymmetry": 0.31}, "C6": {"Vzz_1e21_V_per_m2": 1.95, "asymmetry": 0.76}, "C7": {"Vzz_1e21_V_per_m2": 2.92, "asymmetry": 0.17}, "C8": {"Vzz_1e21_V_per_m2": -2.21, "asymmetry": 0.95}, "C9": {"Vzz_1e21_V_per_m2": -3.32, "asymmetry": 0.81}, "H1": {"Vzz_1e21_V_per_m2": 2.85, "asymmetry": 0.05, "isotope": "2H", "quadrupole_coupling_size_MHz": 0.197, "highest_NQR_line_MHz": 0.15}, "H2": {"Vzz_1e21_V_per_m2": 2.74, "asymmetry": 0.06, "isotope": "2H", "quadrupole_coupling_size_MHz": 0.19, "highest_NQR_line_MHz": 0.145}, "H3": {"Vzz_1e21_V_per_m2": 2.37, "asymmetry": 0.06, "isotope": "2H", "quadrupole_coupling_size_MHz": 0.164, "highest_NQR_line_MHz": 0.125}, "H4": {"Vzz_1e21_V_per_m2": 2.84, "asymmetry": 0.04, "isotope": "2H", "quadrupole_coupling_size_MHz": 0.196, "highest_NQR_line_MHz": 0.149}, "H5": {"Vzz_1e21_V_per_m2": 2.74, "asymmetry": 0.08, "isotope": "2H", "quadrupole_coupling_size_MHz": 0.19, "highest_NQR_line_MHz": 0.146}, "H6": {"Vzz_1e21_V_per_m2": 2.85, "asymmetry": 0.06, "isotope": "2H", "quadrupole_coupling_size_MHz": 0.197, "highest_NQR_line_MHz": 0.151}, "O1": {"Vzz_1e21_V_per_m2": -17.1, "asymmetry": 0.31, "isotope": "17O", "quadrupole_coupling_size_MHz": 10.6, "highest_NQR_line_MHz": 3.11}, "O2": {"Vzz_1e21_V_per_m2": 13.6, "asymmetry": 0.19, "isotope": "17O", "quadrupole_coupling_size_MHz": 8.42, "highest_NQR_line_MHz": 2.51}, "N1": {"Vzz_1e21_V_per_m2": -9.56, "asymmetry": 0.27, "Vzz_axis": "at 56° to its shortest bond (to C)", "isotope": "14N", "quadrupole_coupling_size_MHz": 4.73, "highest_NQR_line_MHz": 3.86}, "N2": {"Vzz_1e21_V_per_m2": -8.64, "asymmetry": 0.73, "Vzz_axis": "at 39° to its shortest bond (to C)", "isotope": "14N", "quadrupole_coupling_size_MHz": 4.27, "highest_NQR_line_MHz": 3.98}, "N3": {"Vzz_1e21_V_per_m2": -9.25, "asymmetry": 0.47, "Vzz_axis": "at 38° to its shortest bond (to C)", "isotope": "14N", "quadrupole_coupling_size_MHz": 4.57, "highest_NQR_line_MHz": 3.97}, "S": {"Vzz_1e21_V_per_m2": -24.5, "asymmetry": 0.77, "isotope": "33S", "quadrupole_coupling_size_MHz": 41.1, "highest_NQR_line_MHz": 22.4}}}, "structure": {"cell": {"a": 14.073, "b": 7.495, "c": 16.597, "beta": 101.34}, "sites": [["C", "4e", 0, 0.2002, 0.25], ["C", "8f", 0.0064, 0.201, 0.901], ["C", "8f", 0.0081, 0.2334, 0.9837], ["C", "8f", 0.0798, 0.2721, 0.8656], ["C", "8f", 0.0822, 0.313, 0.2314], ["C", "8f", 0.1457, 0.4009, 0.996], ["C", "8f", 0.1508, 0.3754, 0.9137], ["C", "8f", 0.2109, 0.135, 0.3421], ["C", "8f", 0.2189, 0.4932, 0.5486], ["H", "8f", 0.05, 0.1186, 0.6345], ["H", "8f", 0.0475, 0.1788, 0.4866], ["H", "8f", 0.064, 0.3524, 0.1662], ["H", "8f", 0.0821, 0.2437, 0.802], ["H", "8f", 0.0914, 0.4334, 0.2691], ["H", "8f", 0.2097, 0.435, 0.8899], ["O", "4e", 0, 0.0396, 0.25], ["O", "8f", 0.2091, 0.4622, 0.6277], ["N", "8f", 0.0764, 0.3306, 0.0312], ["N", "8f", 0.157, 0.1641, 0.396], ["N", "8f", 0.2033, 0.0791, 0.4673], ["S", "8f", 0.1952, 0.1961, 0.2402]], "relaxed_in": "r²SCAN+rVV10", "starting_structure": "a measured one from the Crystallography Open Database"}, "ground_state": {"method": "r²SCAN+rVV10", "program": "dft", "energy_above_hull_meV_per_atom": 317, "magnetic_order": "none"}, "notes_on_the_results": {"notes": ["By Löwdin's projections, N1's p orbital along the axis of Vzz holds 1.61 electrons, and the two across it 1.14 each on average; N2's p orbital along the axis of Vzz holds 1.54 electrons, and the two across it 1.12 each on average; N3's p orbital along the axis of Vzz holds 1.55 electrons, and the two across it 1.10 each on average. These counts move charge from anions to cations, so they compare only between sites with like neighbours, and to about 0.03 electron. In our tests such counts followed large changes of a gradient, but not always those of about 10%.", "Where the asymmetry is near 1, Vzz's sign and axis say little.", "The remaining notes are on the crystal's structure and ground state.", "Its volume ends 7% smaller than in the measured structure from which it began. The calculation leaves out thermal and zero-point expansion."]}, "run_times": {"this_property": ["r²SCAN+rVV10 single point with electric field gradients (80 atoms, 50 k-points): 38 s on 16 vCPUs (Intel Xeon).", "r²SCAN+rVV10 single point (80 atoms, 50 k-points): 75 s on 16 vCPUs (Intel Xeon).", "Together these used 30 vCPU-minutes."]}}